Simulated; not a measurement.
{"formula": "UNb2O7", "space_group": "Cmcm", "property": "band gap", "method": {"name": "HSE06, without phonons or spin–orbit coupling", "program": "dft", "known_error": "We have no test on such magnets, and in our tests on four magnetic dioxides of actinides HSE06 missed the measured gap by 0.3 eV on average."}, "notes": ["The least direct gap is taken within one spin.", "HSE06's band edges were sought on its k-mesh, at points where the ground state's bands lie at or near their edges, and where its own levels pointed to a narrower gap. So a place that symmetry doesn't fix is usually taken from those bands, and is only rough.", "HSE06 with spin–orbit coupling isn't set up here for magnets.", "Spin–orbit coupling, which is left out, splits a partly filled f shell, and may change this gap markedly.", "Coordinates of k are in the reciprocal axes of the conventional cell.", "The remaining notes are on the crystal's structure and ground state.", "The ground state's moments on uranium are the spins alone, without the orbital moments that spin–orbit coupling brings. The real moments on uranium, and their order, may be quite different, or they may vanish.", "r²SCAN+U can choose the wrong magnetic order, or give one to a crystal that really has none."], "caution": "Some of these results are doubtful; see the notes after them.", "values": {"band_gap_eV": 1.41, "gap_type": "indirect", "valence_top_at": "near k = (0.5, 0.5, 0.4)", "conduction_bottom_at": "zone-boundary point k = (0, 1, 0)", "least_direct_gap_eV": 1.68, "least_direct_gap_at": "Γ", "band_gap_with_spin_orbit_eV": null, "sizes_of_the_largest_moments_within_atomic_spheres_μB": {"U": 1.69}}, "structure": {"cell": {"a": 3.809, "b": 21.263, "c": 6.447}, "sites": [["U", "4c", 0, 0.1439, 0.25], ["Nb", "4c", 0, 0.336, 0.25], ["Nb", "4c", 0, 0.9763, 0.25], ["O", "4c", 0, 0.2514, 0.25], ["O", "4c", 0, 0.4529, 0.25], ["O", "4c", 0, 0.8639, 0.25], ["O", "8f", 0, 0.051, 0.0638], ["O", "8f", 0, 0.3472, 0.5506]], "relaxed_in": "r²SCAN+U (U = 1 eV on uranium)", "starting_structure": "a measured one from the Crystallography Open Database"}, "ground_state": {"method": "r²SCAN+U", "program": "dft", "energy_above_hull_meV_per_atom": 0, "band_gap_eV": 0.0, "band_gap_with_spin_orbit_eV": 0.0, "magnetic_order": "ferromagnetic", "kind_of_order_is_decided_in_this_method": false}, "notes_on_the_results": {"notes": ["Both edges belong to the majority spin.", "HSE06's state is the lower of two that were found with the d or f orbitals filled differently, by 1 meV per atom.", "The structure was relaxed as a metal's, since r²SCAN+U leaves it no gap.", "The remaining notes are on the crystal's structure and ground state.", "The magnetic order is undecided, since the lowest states are too close to rank with confidence.", "The gap depends on the order: in r²SCAN+U and on the same k-points, another state, with opposed spins and no net moment, has a gap of 0.35 eV.", "The crystal comes out as a metal with its U, which suits insulators: a U favours moments, and an order of charges or orbitals that would open a gap can be missed."]}, "run_times": {"this_property": ["HSE06 single point with band energies (20 atoms, 100 k-points, bands at 2 k-points, spin-polarised): 9.9 min on 16 vCPUs (AMD EPYC).", "HSE06 single point with band energies, 2 runs (20 atoms, 100 k-points, spin-polarised): 5.4 min (bands at 2 k-points) and 8.9 min (bands at 10 k-points) on 32 vCPUs (AMD EPYC).", "PBEsol+U single point, 2 runs (20 atoms, 15 k-points, spin-polarised): 9 to 18 s each on 4 vCPUs (AMD EPYC).", "PBEsol+U search for the lowest filling of the orbitals (20 atoms, 15 k-points, spin-polarised, light settings): 13 s on 4 vCPUs (AMD EPYC).", "Together these used 10 vCPU-hours."]}}